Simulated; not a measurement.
{"formula": "MnF3", "space_group": "P321", "property": "orbital make-up of the electronic states", "method": {"name": "r²SCAN+U (U = 1.7 eV on Mn), with Löwdin's projections of the states", "program": "our DFT code", "known_error": "In our tests on eleven compounds of Cr to Ni, VASP's U, which acts on other orbitals than our DFT code's, gave the d states 1 to 9 points more of the valence edge, in one made the lowest empty state another band's, and moved the d states' centre up by up to 0.4 eV and the anion's p down by up to 0.6 in the five where those were compared, while another choice of orbitals often changes a share by 10 to 60% of itself."}, "notes": ["Our DFT code projects the states on free atoms' orbitals, made orthogonal by Löwdin's method, and our own script averages over energy, so counts and shares are approximate.", "A shell's centre is the mean energy of the middle 80% of its filled states, over all its element's atoms, and its marks are the means around their 10% and 90% points. Its count includes its share of the bonds, so a formally empty shell has one too.", "What a shell has below the lowest energy that is counted, as in the 2s bands of N, O and F, is left out, so its count can be short.", "Energies are from the valence-band top, and states are counted down to −12 eV. A shell may have gaps between its marks, so its centre is a mean and needn't be a level. Weight in a distant band can pull a mark far out, and the centre too.", "The U lowers the filled states of the shell that it acts on and raises the empty ones, so these figures depend on its size.", "The shares of the highest filled and the lowest empty state are means over any states that are degenerate with them. Those within 0.3 eV can differ, since a flatter band nearby can outweigh that state.", "The rest of the states lies in shells that aren't named, such as most elements' outer s, or in no orbital, as between the atoms. Most metals' empty p shells aren't projected on, so their neighbours' counts and shares take in part of that weight.", "The remaining notes are on the crystal's structure and ground state.", "In our tests on five chlorides and bromides, the gap in r²SCAN with a U was up to 1.5 eV too narrow. We have tested no fluoride, whose gap may be several eV too narrow.", "r²SCAN+U can choose the wrong magnetic order, or give one to a crystal that really has none."], "caution": "The crystal's structure or ground state is in some doubt; see the notes after the results.", "structure": {"cell": {"a": 8.404, "c": 4.613}, "sites": [["Mn", "3e", 0.3328, 0, 0], ["Mn", "3f", 0.664, 0, 0.5], ["F", "6g", 0.0974, 0.5559, 0.2603], ["F", "6g", 0.1141, 0.8751, 0.2639], ["F", "6g", 0.2034, 0.4324, 0.7735]], "relaxed_in": "r²SCAN+U (U = 1.7 eV on Mn)", "starting_structure": "a calculated one from the Materials Project"}, "values": {"filled_shells": {"Mn 3d": {"electrons_per_atom": 4.7, "centre_eV": -3.83, "lower_mark_eV": -6.3, "upper_mark_eV": -1.1}, "F 2p": {"electrons_per_atom": 5.6, "centre_eV": -3.98, "lower_mark_eV": -6.0, "upper_mark_eV": -2.2}}, "shares_within_0.3_eV_of_the_valence_band_top_percent": {"Mn 3d": 55, "F 2p": 42, "the rest": 3}, "shares_within_0.3_eV_of_the_conduction_band_bottom_percent": {"Mn 3d": 67, "F 2p": 26, "the rest": 7}, "shares_of_the_highest_filled_state_percent": {"Mn 3d": 53, "F 2p": 44, "the rest": 3}, "shares_of_the_lowest_empty_state_percent": {"Mn 3d": 69, "F 2p": 24, "the rest": 7}, "other_spins_edge_below_the_valence_band_top_eV": 2.41, "other_spins_edge_above_the_conduction_band_bottom_eV": 2.65, "top_and_bottom_have_opposite_spins": false}, "ground_state": {"method": "r²SCAN+U", "program": "our DFT code", "energy_above_hull_meV_per_atom": 19, "magnetic_order": "ferromagnetic"}, "notes_on_the_results": {"notes": ["The remaining notes are on the crystal's structure and ground state.", "The crystal lies 19 meV per atom above another structure of this formula, a measured one (COD 2310706) in space group C2/c.", "The gap depends on the magnetic order: on the k-points of the final runs in r²SCAN+U, an order with opposed spins at +13.6 meV per Mn has a gap about 0.4 eV wider than the given order's.", "The electrons with a U may settle in several states, and this is the lowest that a search found in this cell."]}, "run_times": {"this_property": ["Our DFT code, r²SCAN+U single point with density of states (24 atoms, 112 k-points, 768-point k-mesh for the density of states, spin-polarised): 2.4 min on 16 vCPUs (AMD EPYC)."]}}